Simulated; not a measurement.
{"material": "R-3c Ga₂O₃(0001) on Im-3m Mo(111)", "what": "A dielectric film's permittivity, and the inverse capacitance of its ideal interface, calculated in r²SCAN+rVV10", "check_against_measurements": "The interface capacitance from this method failed its check against measurements, so it is only an ideal, abrupt interface's and shouldn't be taken for a real device's. On six measured capacitors it did worse than guessing, being about 60 m²/F too low for two of amorphous Al₂O₃, for which sapphire stood in, and from 7 too low to 9 too high for the others. The permittivities were far better than guessing, but also missed the bars that were set beforehand: the static one through a few crystals with soft modes, and the electronic one narrowly.", "cell": {"method": "Both lattices are from r²SCAN+rVV10 in VASP, and the electrode is strained to fit the film. This is the pair's smallest fit, whose faces needn't be those that would grow. The learned potential PET-MAD, with D3's dispersion, relaxed 32 placings and chose the endings and how the two lie. r²SCAN+rVV10 in our DFT code then relaxed the stack to 0.01 eV/Å, within any symmetry that it nearly had, and with the electrode's last 3 Å held where that potential left it. The DFT runs have no spin. It wasn't searched for unstable modes, and nothing tests whether the two would react.", "film": {"bulk_lattice_lengths_A": [4.985, 4.985, 13.421], "atoms": 150, "thickness_between_outer_atoms_A": 21.4, "plane_at_the_interface_before_relaxing": "3 Ga"}, "electrode": {"bulk_lattice_lengths_A": [3.149, 3.149, 3.149], "atoms": 44, "thickness_between_outer_atoms_A": 9.2, "plane_at_the_interface_before_relaxing": "4 Mo", "strain_in_the_plane": "−3.0% and −3.0%"}, "shortest_distance_across": "1.98 Å, from the electrode's Mo to the film's O"}, "definitions": "The permittivity is along the film's normal. For a film of thickness t, 1/C per area is t/(ε ε₀) plus this one interface's inverse capacitance, and a capacitor's other interface adds its own. t counts from where the film would begin if all its atoms had the density of its middle, and each Å by which that plane is moved into the film adds 11.29/ε m²/F. A negative value only means that the film acts thinner than t. The added oxide thickness is the same quantity in Å of SiO₂. The electrode's imperfect screening is included. A small part of that, the Fermi level's rise within its bands, was worked out from its levels outside the program. Here t counts from 0.80 Å above the electrode's highest atom. Our DFT code's own output counts t from the input's dielectric_boundary, midway between the two sides, and lacks that small part, so it prints another value.", "with_relaxed_ions": {"method": "r²SCAN+rVV10, on 4×4 k-points with 0.15 eV of Gaussian smearing. A charged sheet over the film draws in 3×10¹² electrons per cm², and the values come from a straight line through the potential's change in the film. The ions relax in its field, at 0 K, with the film free along its normal and in shear but clamped in its plane. Constant forces cancel those that the first relaxation left.", "program": "Our DFT code (PAW, 500 eV)", "known_error": "The permittivity was a median of 4% from measurements at room temperature, on 39 crystals, but four of the five measured above 30 came out 18 to 110% too high. The inverse capacitance failed its check, and in trials on about 40 stacks a thicker film, a tighter relaxation or an electrode's finer k-mesh moved it by up to 0.8 m²/F, but for one that then fell into another structure.", "warnings": ["Some of these results are doubtful; see the notes after them."], "errors_from_the_lines_bend_and_any_leak_alone": {"permittivity": 0.4, "inverse_capacitance_m2_per_F": 0.1}, "static_permittivity": 17.8, "inverse_interface_capacitance_m2_per_F": 0.1, "added_oxide_thickness_A": 0.0, "notes_on_the_results": {"warnings": ["The gate stack's results may be inaccurate because the permittivity varies by 2.1% near the middle of the film. Use a thicker film of one material."]}}, "with_frozen_ions": {"method": "r²SCAN+rVV10, on 4×4 k-points with 0.15 eV of Gaussian smearing. A charged sheet over the film draws in 3×10¹² electrons per cm², and the values come from a straight line through the potential's change in the film. The ions are frozen.", "program": "Our DFT code (PAW, 500 eV)", "known_error": "The permittivity was 5% too high on average, against 36 measured crystals. This inverse capacitance wasn't compared with measurements. A k-mesh twice as fine moved it by up to 0.3 m²/F on ten electrodes. VASP repeated it within 0.5 on five of the six stacks that had a value in both codes.", "warnings": ["Some of these results are doubtful; see the notes after them."], "errors_from_the_lines_bend_and_any_leak_alone": {"permittivity": 0.03, "inverse_capacitance_m2_per_F": 0.2}, "electronic_permittivity": 3.97, "inverse_interface_capacitance_m2_per_F": -0.8, "added_oxide_thickness_A": -0.3, "notes_on_the_results": {"warnings": ["The gate stack's results may be far off because 0.8% of the carriers leaked into the film. Try fewer carriers or a smaller smearing width. If the film atoms closest to the channel are conducting, move dielectric_boundary past them."]}}, "bulk_crystal": {"method": "The dielectric response of the film's bulk crystal in r²SCAN+rVV10, along the film's normal, at 0 K and in a fixed cell", "program": "our DFT code", "known_error": "Against measurements, the electronic value was 5% too high on average (41 crystals). The static one was a median of 5% off (43), but up to 60% too high where a mode is soft, and over three times too high in rutile.", "pressure_at_this_lattice_GPa": -1.2, "static_permittivity": 17.9, "electronic_permittivity": 3.95}, "structure": {"about": "As relaxed above. The first 150 atoms are the film's.", "cell_in_the_plane_A": [[0.0, 8.635], [-7.478, -4.318]], "symbols": "Ga O O O Ga Ga O O O Ga Ga O O O Ga Ga O O O Ga Ga O O O Ga Ga O O O Ga Ga O O O Ga Ga O O O Ga Ga O O O Ga Ga O O O Ga Ga O O O Ga Ga O O O Ga Ga O O O Ga Ga O O O Ga Ga O O O Ga Ga O O O Ga Ga O O O Ga Ga O O O Ga Ga O O O Ga Ga O O O Ga Ga O O O Ga Ga O O O Ga Ga O O O Ga Ga O O O Ga Ga O O O Ga Ga O O O Ga Ga O O O Ga Ga O O O Ga Ga O O O Ga Ga O O O Ga Mo Mo Mo Mo Mo Mo Mo Mo Mo Mo Mo Mo Mo Mo Mo Mo Mo Mo Mo Mo Mo Mo Mo Mo Mo Mo Mo Mo Mo Mo Mo Mo Mo Mo Mo Mo Mo Mo Mo Mo Mo Mo Mo Mo", "positions_A": "-2.48 4.30 37.27; -3.20 0.04 37.18; -0.92 1.48 37.18; -3.31 2.74 37.18; -4.97 2.86 36.30; -2.48 1.42 35.94; -4.20 4.20 34.95; -6.51 2.86 34.95; -4.19 1.52 34.95; -2.48 4.30 34.08; -4.97 2.86 33.54; -3.24 2.99 32.70; -5.95 4.29 32.70; -0.73 1.30 32.70; -2.48 1.42 31.89; -2.48 4.30 31.27; -1.72 2.73 30.47; -3.99 1.42 30.47; -1.72 0.11 30.47; -4.97 2.86 29.65; -2.48 1.42 29.06; -5.72 1.55 28.24; -3.45 2.86 28.24; -5.72 4.17 28.24; -2.47 4.30 27.42; -4.97 2.86 26.83; -4.21 1.29 26.01; -3.99 4.30 26.00; -1.72 2.99 26.01; -2.48 1.42 25.19; -2.47 4.30 24.59; -3.23 0.11 23.78; -0.96 1.42 23.78; -3.23 2.73 23.78; -4.96 2.86 22.97; -2.48 1.43 22.36; -4.22 4.17 21.58; -6.47 2.85 21.56; -4.21 1.55 21.55; -2.47 4.30 20.76; -4.98 2.90 20.15; -3.23 3.01 19.39; -5.95 4.36 19.34; -0.81 1.32 19.22; -2.55 1.54 18.47; -2.42 4.35 17.96; -1.76 2.76 17.02; -3.90 1.40 17.10; -1.10 -0.07 16.34; -5.02 2.86 16.55; -4.97 -0.02 37.27; -5.69 4.36 37.18; -3.41 5.80 37.18; -5.80 -1.58 37.18; 0.02 2.86 36.30; -4.97 -2.90 35.94; -6.69 -0.12 34.95; -1.53 2.86 34.95; -6.69 -2.79 34.95; -4.97 -0.02 34.08; 0.02 2.86 33.54; -5.73 -1.33 32.70; -0.96 4.29 32.70; -3.22 5.62 32.70; -4.97 5.74 31.89; -4.97 -0.02 31.27; -4.21 -1.59 30.47; -6.48 -2.90 30.47; -4.21 4.43 30.47; 0.02 2.86 29.65; -4.97 5.74 29.06; -0.74 1.55 28.24; -5.95 -1.46 28.24; -0.74 4.17 28.24; -4.97 -0.02 27.42; 0.02 2.86 26.82; -6.70 -3.03 26.01; -6.48 -0.02 26.00; -4.21 -1.33 26.00; -4.97 5.74 25.18; -4.97 -0.02 24.59; -5.73 4.43 23.77; -3.45 5.74 23.77; -5.73 -1.59 23.76; 0.01 2.86 22.95; -4.97 5.75 22.35; -6.69 -0.16 21.53; -1.48 2.85 21.55; -6.72 -2.77 21.52; -4.96 0.00 20.70; -7.41 -1.49 20.11; -5.69 -1.36 19.23; -0.91 4.26 19.34; -3.23 5.61 19.35; -4.91 5.73 18.28; -4.86 -0.10 17.85; -4.08 -1.58 16.98; -6.50 -2.99 17.00; -4.12 4.35 17.20; -0.06 2.72 16.17; 0.02 8.62 37.27; -0.71 4.36 37.18; -5.91 1.48 37.18; -0.81 7.05 37.18; -2.48 7.18 36.30; 0.02 5.74 35.94; -1.71 -0.12 34.95; -4.02 -1.46 34.95; -1.70 5.84 34.95; 0.02 -0.02 34.08; -2.48 -1.46 33.54; -0.75 7.31 32.70; -3.45 -0.03 32.69; -5.72 1.30 32.70; 0.02 5.74 31.90; 0.02 8.62 31.27; -6.70 2.73 30.47; -1.49 5.74 30.47; -6.71 0.11 30.47; -2.47 7.18 29.65; 0.02 5.74 29.06; -3.23 5.87 28.24; -0.96 7.18 28.24; -3.23 -0.15 28.24; 0.02 8.62 27.42; -2.48 7.18 26.82; -1.72 5.61 26.01; -1.50 -0.02 26.01; -6.70 2.99 26.01; 0.02 5.74 25.19; 0.02 8.62 24.60; -0.73 4.43 23.78; -5.95 1.42 23.78; -0.73 7.05 23.78; -2.47 7.18 22.96; 0.03 5.72 22.37; -1.72 -0.14 21.56; -3.99 -1.44 21.53; -1.71 5.87 21.56; 0.01 8.59 20.78; -2.49 -1.46 20.11; -0.74 7.34 19.37; -3.40 -0.01 19.26; -5.70 1.28 19.32; -7.44 1.40 18.54; 0.00 0.02 18.02; -6.72 2.74 17.30; -1.41 5.72 17.26; -6.54 0.02 16.95; -0.67 6.69 15.85; -1.71 4.67 6.00; -2.96 2.51 6.74; -0.46 2.51 7.55; -1.71 4.67 8.54; -2.95 2.52 9.47; -0.46 2.50 10.44; -1.72 4.66 11.39; -2.94 2.49 12.35; -0.49 2.51 13.31; -1.70 4.68 14.15; -2.88 2.45 15.07; -1.71 0.35 6.00; -2.96 6.83 6.74; -0.46 6.83 7.55; -1.71 0.35 8.54; -2.96 6.82 9.49; -0.47 6.83 10.41; -1.72 0.36 11.36; -2.95 6.84 12.30; -0.50 6.83 13.23; -1.75 0.31 14.28; -3.30 -1.82 15.18; -5.44 2.51 6.00; -6.69 0.35 6.74; -4.20 0.35 7.55; -5.45 2.51 8.54; -6.70 0.34 9.49; -4.20 0.36 10.41; -5.44 2.51 11.31; -6.69 0.37 12.25; -4.17 0.35 13.26; -5.42 2.55 14.05; -6.51 0.41 14.92; -5.44 -1.81 6.00; -6.69 4.67 6.74; -4.20 4.67 7.55; -5.45 -1.81 8.54; -6.69 4.68 9.48; -4.20 4.66 10.45; -5.44 -1.81 11.36; -6.74 4.66 12.33; -4.16 4.67 13.30; -5.46 -1.82 14.03; -6.70 4.66 14.98"}, "run_times": ["structure search with the learned potential PET-MAD and D3 (194 atoms): 511 s on 16 vCPUs (AMD EPYC).", "r²SCAN+rVV10 relaxation of the stack in our DFT code (194 atoms): 664 s on 32 vCPUs (AMD EPYC).", "r²SCAN+rVV10 gating of the stack with frozen ions in our DFT code (194 atoms): 1,237 s on 32 vCPUs (AMD EPYC).", "r²SCAN+rVV10 gating of the stack with relaxed ions in our DFT code (194 atoms): 3,280 s on 60 vCPUs (Intel Xeon).", "r²SCAN+rVV10 dielectric response of the bulk crystal in our DFT code (10 atoms): 63 s on 16 vCPUs (AMD EPYC)."]}